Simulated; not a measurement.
{"formula": "NbO", "space_group": "Pm-3m", "property": "surface energy and work function", "of": {"face": "(1 0 0)", "terminations": ["NbO2, with Nb2O at 2.11 Å beneath it as cut", "Nb2O, with NbO2 at 2.11 Å beneath it as cut"]}, "method": {"name": "r²SCAN on a slab", "program": "dft", "known_error": "In our r²SCAN tests, work functions were 0.2 eV too low on average and up to 0.7 (37 faces of 16 crystals), and five elements' mean surface energies within 21% of measurement; compounds' are untested."}, "notes": ["The surface stress is rough: in our test on one face of a metal, it went from 0.8 to 1.9 N/m with the mesh and the thickness.", "The cut breaks 22.5 Nb–Nb (2.98 Å) and 11.2 Nb–O (2.11 Å) bonds per nm², for the two new faces together.", "The slab's two sides differ, so its energy and stress are their means, and any pair of numbers is in the order of the terminations.", "The slab is bare and stoichiometric. A learned potential (PET-OMat) chose its cut and starting positions, from which r²SCAN relaxed it, with its middle held. A reconstruction may have been missed, and no other thickness was tried."], "values": {"mean_surface_energy_J_per_m2": 1.67, "work_function_eV": [3.03, 3.22], "mean_tensile_surface_stress_averaged_over_directions_N_per_m": 3.6, "outer_atoms_move_out_from_slab_middle_A": [{"Nb": -0.13, "O": -0.02}, {"Nb": -0.06, "O": 0.32}]}, "structure": {"cell": {"a": 4.218}, "sites": [["Nb", "3c", 0, 0.5, 0.5], ["O", "3d", 0.5, 0, 0]], "relaxed_in": "r²SCAN", "starting_structure": "a measured one from the Crystallography Open Database", "slab": {"atoms": 24, "thickness_A": 16.9, "surface_cell": {"a": 4.22, "b": 4.22, "gamma": 90.0}}}, "ground_state": {"method": "r²SCAN", "program": "dft", "energy_above_hull_meV_per_atom": 0, "magnetic_order": "none"}, "run_times": {"this_property": ["The learned potential PET-OMat, screening and relaxations of candidate slabs, 3 runs (at most 112 atoms): from 41 s (1 face) to 1.7 min (7 faces) on 16 vCPUs, summing to 3.2 min.", "r²SCAN relaxation in a fixed cell, 4 runs (cell with vacuum): from 29 s (24 atoms, 81 k-points, 4 steps) to 7.8 min (60 atoms, 28 k-points, 6 steps) on 16 vCPUs, summing to 16 min.", "r²SCAN single point, 5 runs: from 23 s (12 atoms, 1,620 k-points) to 5.0 min (60 atoms, 60 k-points, cell with vacuum) on 16 vCPUs, summing to 8.8 min.", "r²SCAN single point, 2 runs (6 atoms): 14 s (2,704 k-points) and 39 s (2,860 k-points) on 4 vCPUs (AMD EPYC).", "Together these used 7.4 vCPU-hours.", "These runs were for 4 cuts of its faces together."]}}